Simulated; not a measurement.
{"formula": "Mg2ZnNpO6", "space_group": "R3", "property": "relaxed structure and formation energy", "method": {"name": "r²SCAN+U (U = 1 eV on Np)", "program": "dft", "known_error": "On 18 oxides and halides of Np and Pu in our tests, each left out of the fit of its elements' energies, it missed measured formation enthalpies by 0.04 eV per atom on average, but, partly against estimated enthalpies, it put some halides 0.05 to 0.27 too low."}, "notes": ["A learned potential took the relaxation's first steps, and DFT finished it. No distortion of lower symmetry was looked for, except any that an order of spins or orbitals brings, so the crystal may be unstable against one.", "The values with spin–orbit coupling rest on a further run, with no atom moved and the spins started along c. All the others leave it out.", "The hull is built from a list of measured and predicted phases of these elements, in the same method. Most of those were relaxed by a learned potential and then loosely by DFT, which in a few left the potential's cell as it was.", "The energies of the metals with a U, and of O₂, F₂ and Cl₂, each have a shift that is fitted to measured formation enthalpies.", "A label such as Mg1 counts that element's sites, in the structure's order.", "The formation energy is relative to hcp Mg, hcp Zn, Np's fitted energy and O₂'s fitted energy.", "Our list of phases has no other structure of this formula, so none was compared.", "The moments on neptunium are the spins alone, without the orbital moment, which opposes the spin and is usually as large or larger. The real moments on neptunium, and their order, may be quite different, or they may vanish.", "Neptunium has no stable isotope, so this crystal is radioactive.", "The formation energy isn't corrected for spin–orbit coupling.", "In our tests on NpO₂ and PuO₂, the gap in r²SCAN+U was 0.9 to 1.4 eV too narrow (against the measured gaps in McCleskey et al., J. Appl. Phys. 113, 013515, 2013).", "With spin–orbit coupling a gap in r²SCAN+U is usually too narrow, so it needn't be nearer the real one than the gap without.", "r²SCAN+U can choose the wrong magnetic order, or give one to a crystal that really has none."], "caution": "Some of these results are doubtful; see the notes after them.", "structure": {"cell": {"a": 5.276, "c": 14.214}, "sites": [["Mg", "3a", 0, 0, 0], ["Mg", "3a", 0, 0, 0.4919], ["Zn", "3a", 0, 0, 0.2077], ["Np", "3a", 0, 0, 0.6984], ["O", "9b", 0.03, 0.3577, 0.7677], ["O", "9b", 0.0329, 0.6669, 0.2704]], "relaxed_in": "r²SCAN+U (U = 1 eV on Np)", "before_relaxation": {"source": "a calculated one from the Alexandria database", "space_group": "R3", "cell": {"a": 5.333, "c": 14.392}, "sites": [["Mg", "3a", 0, 0, 0], ["Mg", "3a", 0, 0, 0.4911], ["Zn", "3a", 0, 0, 0.2077], ["Np", "3a", 0, 0, 0.6975], ["O", "9b", 0.0293, 0.3548, 0.7671], ["O", "9b", 0.0338, 0.6671, 0.2706]]}}, "values": {"formation_energy_eV_per_atom": -2.686, "energy_above_hull_meV_per_atom": 50, "band_gap_eV": 2.42, "gap_is_direct": false, "least_direct_gap_eV": 2.75, "density_g_per_cm3": 6.5, "volume_Å3_per_atom": 11.42, "magnetic_order": "ferromagnetic", "kind_of_order_is_decided_in_this_method": false, "net_moment_μB_per_formula_unit": 1.0, "band_gap_with_spin_orbit_eV": 2.28, "dimensions_of_bonding": 3, "is_polar": true, "nearest_neighbours_Å": {"Mg–O": 2.03, "Zn–O": 2.05, "Np–O": 2.06}, "neighbours": {"Mg1": "6 O (3 at 2.06 and 3 at 2.16 Å) [MgO₆ octahedron, angles 81 to 102°]", "Mg2": "6 O (3 at 2.03 and 3 at 2.25 Å) [MgO₆ octahedron, uneven bonds, angles 75 to 105°]", "Zn": "6 O (3 at 2.05 and 3 at 2.22 Å) [ZnO₆ octahedron, angles 78 to 103°]", "Np": "6 O (3 at 2.06 and 3 at 2.08 Å) [NpO₆ octahedron, angles 83 to 99°]", "O1": "2 Mg at 2.03 and 2.16 Å, 1 Np at 2.06 Å and 1 Zn at 2.22 Å", "O2": "1 Zn at 2.05 Å, 2 Mg at 2.06 and 2.25 Å and 1 Np at 2.08 Å"}, "shortest_distances_of_other_pairs_Å": {"Mg–Np": 2.94, "Mg–Zn": 2.95, "Zn–Np": 3.78, "Mg–Mg": 3.79}, "lowest_mixture_of_other_formulas": [{"formula": "MgNpO4", "space_group": "Cmmm", "share_of_atoms": 0.6, "formation_energy_eV_per_atom": -2.975, "structure_is_by_analogy": true}, {"formula": "MgO", "space_group": "Fm-3m", "share_of_atoms": 0.2, "formation_energy_eV_per_atom": -3.047, "structure_is_from": "the Materials Project"}, {"formula": "ZnO", "space_group": "P6_3mc", "share_of_atoms": 0.2, "formation_energy_eV_per_atom": -1.71, "structure_is_from": "the Materials Project"}], "energy_above_that_mixture_meV_per_atom": 50}, "notes_on_the_results": {"notes": ["Through its 6 O, Mg1 shares a face with 1 Zn, edges with 3 Np, and corners with 6 Mg (Mg–O–Mg 129 to 132°) and 3 Zn. Through its 6 O, Mg2 shares a face with 1 Np, edges with 3 Zn, and corners with 6 Mg (Mg–O–Mg 129 to 132°) and 3 Np. Through its 6 O, Zn shares a face with 1 Mg, edges with 3 Mg, and corners with 3 Mg and 6 Np. Through its 6 O, Np shares a face with 1 Mg, edges with 3 Mg, and corners with 3 Mg and 6 Zn.", "The magnetic order is undecided, since the lowest states are too close to rank with confidence.", "The gap depends on the order: in r²SCAN+U and on the same k-points, another state, with opposed spins and no net moment, has a gap that is 0.15 eV wider.", "Occupations of the f shells' natural orbitals, out of 1 for each spin, with U = 1 eV on Np: Np, majority 1.00, 0.38 × 2, 0.37, 0.13 × 3 and minority 0.26 × 3, 0.12 × 3, 0.01. These 5f orbitals are found without spin–orbit coupling, which would mix them, so the real states are combinations of them.", "The electrons with a U may settle in several states, and this is the lowest that a search found in this cell.", "The band gap runs from the top of the valence bands at the zone-boundary point k = (0.5, 0, 0.5) in the minority spin to the bottom of the conduction bands at the zone-boundary point k = (0, 0, 1.5) in the other. The least direct gap within one spin lies at a point near k = (0.09, 0.03, 1.45). Here k is in the reciprocal axes of the conventional cell."]}, "run_times": {"relaxation_and_ground_state": ["The learned potential PET-OMat, first guess at the structure, which DFT may not use (10 atoms): 10 s on 4 vCPUs (AMD EPYC).", "r²SCAN+U single point, 10 runs: from 12 s (10 atoms, 98 k-points, light settings) to 1.8 min (10 atoms, 7×7×7 k-mesh, spin-polarised) on 4 vCPUs (Intel Xeon), summing to 6.5 min.", "r²SCAN+U single point, 5 runs (spin-polarised): from 14 s (20 atoms, 54 k-points, light settings) to 38 s (20 atoms, 196 k-points) on 16 vCPUs (Intel Xeon), summing to 1.9 min.", "r²SCAN+U search for the lowest filling of the orbitals, 2 runs (10 atoms, 25 k-points, spin-polarised, light settings): 27 to 52 s each on 4 vCPUs (Intel Xeon).", "r²SCAN+U relaxation (10 atoms, 98 k-points, spin-polarised, 7 steps): 46 s on 16 vCPUs (Intel Xeon).", "r²SCAN+U single point with band energies, 3 runs (10 atoms, 392 k-points, spin-polarised): from 29 s (bands at 37 k-points) to 38 s (bands at 62 k-points) on 16 vCPUs (Intel Xeon), summing to 1.7 min.", "r²SCAN+U single point with band energies (10 atoms, 4×4×4 k-mesh, bands at 13 k-points, spin-polarised): 27 s on 4 vCPUs (Intel Xeon).", "r²SCAN+U+SOC single point with band energies (10 atoms, 4×4×4 k-mesh, bands at 13 k-points): 1.7 min on 4 vCPUs (Intel Xeon).", "r²SCAN+U+SOC single point with band energies (10 atoms, 4×4×4 k-mesh, with a search for the band edges over many further k-points): 82 s on 16 vCPUs (Intel Xeon).", "Together these used 2.2 vCPU-hours."]}}